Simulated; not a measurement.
{"series": "Competing phases: rutile TiO₂ with n times 1 Al for Ti and 1 interstitial H, in the lowest arrangement found, stress-free", "what_changes": "the share", "about": "These values are gathered from the members' own records, and the series may have further members that aren't given here. A pair of members is compared in the methods that have both. The methods disagree on it if two put it in opposite orders, each by more than any stated margin, and it's otherwise too close to tell if one is within that margin. Signs are counted likewise. A percentage is null where the mean size is within the margin. Agreement between methods doesn't show that they're right.", "quantities": [{"quantity": "the anatase phase's energy over the rutile one's, in meV per formula unit", "methods_and_checks": [{"for": ["n = 0"], "about": "DFT in VASP at 0 K, in small ordered cells, from structures that the learned potential PET-MAD proposed. Each functional has its own relaxations, but for HSE06, which is on the r²SCAN+rVV10 structures. Of the checks against measurements that bear on such cells, r²SCAN+rVV10 passed none and missed 1, as the members' records say. Every method here puts undoped anatase, brookite and α-PbO₂-type TiO₂ below rutile, though all three are measured to lie above it."}, {"for": ["n = 1 in 16 formula units, Ti₁₅AlHO₃₂", "n = 1 in 8 formula units, Ti₇AlHO₁₆", "n = 2 in 8 formula units, Ti₆Al₂H₂O₁₆"], "about": "DFT in VASP at 0 K, in small ordered cells, from structures that the learned potential PET-MAD proposed. Each functional has its own relaxations, but for HSE06, which is on the r²SCAN+rVV10 structures. Of the checks against measurements that bear on such cells, r²SCAN+rVV10 passed none and missed 1, as the members' records say. A doped cell is one arrangement in one shape of cell, either of which can decide the sign of a change. Every method here puts undoped anatase, brookite and α-PbO₂-type TiO₂ below rutile, though all three are measured to lie above it."}], "members": [{"member": "n = 0", "r²SCAN+rVV10": -4.3, "PBEsol": -62.8, "LDA": -34.6, "HSE06": -91.3}, {"member": "n = 1 in 16 formula units, Ti₁₅AlHO₃₂", "r²SCAN+rVV10": 9.9, "PBEsol": -45.6, "LDA": -18.5, "HSE06": -75.2}, {"member": "n = 1 in 8 formula units, Ti₇AlHO₁₆", "r²SCAN+rVV10": 19.9, "PBEsol": -31.1, "LDA": -3.0, "HSE06": -58.6}, {"member": "n = 2 in 8 formula units, Ti₆Al₂H₂O₁₆", "r²SCAN+rVV10": 36.1, "PBEsol": -11.7, "LDA": 11.2, "HSE06": -36.7}], "agreement": {"margin": 1.5, "all methods": {"on_each_member's_sign": {"agree": 1, "disagree": 3}, "on_each_pair's_order": {"agree": 6, "disagree": 0}}, "PBEsol against r²SCAN+rVV10": {"on_each_member's_sign": {"agree": 1, "disagree": 3}, "on_each_pair's_order": {"agree": 6, "disagree": 0}, "mean_difference": -53.2, "mean_absolute_difference_as_percent_of_the_mean_size": 303.1, "mean_absolute_difference_in_changes_between_members_as_percent_of_their_mean_size": 27.9}, "LDA against r²SCAN+rVV10": {"on_each_member's_sign": {"agree": 2, "disagree": 2}, "on_each_pair's_order": {"agree": 6, "disagree": 0}, "mean_difference": -26.6, "mean_absolute_difference_as_percent_of_the_mean_size": 151.7, "mean_absolute_difference_in_changes_between_members_as_percent_of_their_mean_size": 19.6}, "HSE06 against r²SCAN+rVV10": {"on_each_member's_sign": {"agree": 1, "disagree": 3}, "on_each_pair's_order": {"agree": 6, "disagree": 0}, "mean_difference": -80.9, "mean_absolute_difference_as_percent_of_the_mean_size": 460.7, "mean_absolute_difference_in_changes_between_members_as_percent_of_their_mean_size": 37.5}}}]}